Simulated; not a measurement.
{"formula": "TaPt6In", "space_group": "P4/mmm", "property": "optical response and colour of a metal", "method": {"name": "r²SCAN", "program": "dft", "known_error": "In our tests on 21 metals, its reflectance near 633 nm missed the measured one by 4 percentage points in the median, but by 19 to 28 in copper, TiN and AuAl₂, and in an earlier test by 38 in VN."}, "notes": ["The spectrum is that of independent particles, without local fields or spin–orbit coupling. The free electrons' damping isn't calculated, but taken as 0.1 eV. The transitions between bands are smeared by 0.1 eV, and their lifetimes, which would smooth peaks and dips, are left out.", "A reflectance is a flat surface's at normal incidence, and the colour is that of its mirror reflection in daylight. They and ε are means over polarisations. The film is free-standing and has that mean ε, and the sunlight is AM1.5G. The sphere is far smaller than the wavelength, and a value for a range is a mean over photon energy.", "The lowest plasmon is taken as the first energy at which ε₁ rises through zero with an ε₂ under 2, or under 5 if that zero is sharp. The strongest peak of energy loss can lie far higher. Over 8 eV ε₁ often grazes zero, so the plasmon can be many eV wide, and another zero could have counted. Its energy hasn't been tested against measurement."], "structure": {"cell": {"a": 3.994, "c": 7.979}, "sites": [["Ta", "1a", 0, 0, 0], ["Pt", "1c", 0.5, 0.5, 0], ["Pt", "1d", 0.5, 0.5, 0.5], ["Pt", "4i", 0, 0.5, 0.2382], ["In", "1b", 0, 0, 0.5]], "relaxed_in": "r²SCAN", "starting_structure": "a calculated one from the Alexandria database"}, "values": {"unscreened_plasma_energy_of_free_electrons_eV": 1.95, "least_unscreened_plasma_energy_over_polarisations_eV": 1.88, "polarisation_of_plasmon_and_onset": "none, as they are those of the mean ε", "lowest_plasmon_eV": 23.86, "interband_onset_eV": null, "reflectance_percent": {"450 nm": 66, "550 nm": 59, "633 nm": 59, "650 nm": 59}, "permittivity_at_633_nm": {"ε1": 14, "ε2": 36}, "interband_ε2": {"0.5 eV": 8.0, "0.75 eV": 25, "1 eV": 28, "1.25 eV": 36, "1.5 eV": 42, "2 eV": 36, "3 eV": 22, "5 eV": 8.2}, "colour_CIELAB": {"L*": 82, "a*": 1, "b*": -4, "C*": 4}, "sunlight_absorbed_by_an_opaque_piece_percent": 40, "daylight_through_a_10_nm_film_percent": 11, "width_of_hyperbolic_range_eV": 0.0, "absorption_of_a_small_sphere_in_water_um2_per_um3": {"400 to 700 nm": 7.9, "700 to 1350 nm": 2.2}, "mean_interband_ε2_from_800_to_2500_nm": 29}, "ground_state": {"method": "r²SCAN", "program": "dft", "energy_above_hull_meV_per_atom": 0, "magnetic_order": "none"}, "notes_on_the_results": {"notes": ["The DFT code found the electrons' ground state again for the spectrum, with its own PAW datasets, at the structure that an earlier build had relaxed. The spectrum's ε₁ includes, at each photon energy, the part from the empty bands above those that are summed, and from the atoms' cores where their datasets allow that.", "The free electrons' plasma energy is 1.95 eV (1.9 across c and 2.1 along c). The mean ε₁ first rises through zero at 0.27 eV, but with an ε₂ of 21 that is too damped to count as a plasmon. The lowest zero that is sharp, or has little loss, is the plasmon at 23.86 eV.", "Up to 8 eV, the mean ε₂ of the transitions between bands has a local peak of 43 at 1.5 eV. It is already over 1 at 0.3 eV, the lowest energy that is looked at, so no onset is given. A clear window, in which it stays under 1 just above the plasmon, is looked for only where the plasmon lies under 5 eV.", "The absorption of a small sphere of it in water has no strong, clear peak between 0.5 and 5 eV, but rises to 65 μm² per μm³ by 5 eV. The sphere's plasmon needs ε₁ near −3.5 and a small ε₂.", "From 3.54 eV to 4.00 eV, ε₁ is negative for one polarisation and positive for another, and that is the widest of several such stretches. But to count as hyperbolic it has to be larger in size than ε₂ in both, and no such range is 0.05 eV wide. Within that stretch it comes nearest at 3.64 eV, where ε is −4.1 + 16i across c and 1.9 + 15i along c."]}, "run_times": {"this_property": ["r²SCAN single point with independent-particle optics (8 atoms, 486 k-points, 76 empty bands, k·p interpolation between the k-points): 30 s on 16 vCPUs (Intel Xeon)."]}}